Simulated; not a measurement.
{"formula": "TlLuS2", "space_group": "R-3m", "property": "band gap under pressure", "method": {"name": "r²SCAN, from cells of slightly less and more volume with the shape and atoms relaxed, at 0 K", "program": "dft", "known_error": "In our tests of r²SCAN on nine mostly stiff crystals without moments, the gap's dE/d ln V was on average 1.0 eV from the measured one and its dE/dP 7 meV per GPa, though a soft crystal's error per GPa can be many times that."}, "notes": ["The slopes leave out spin–orbit coupling, which can change them.", "The remaining notes are on the crystal's structure and ground state.", "The gap in r²SCAN is typically 20 to 30% too narrow, by our tests.", "With spin–orbit coupling a gap in r²SCAN is usually too narrow, so it needn't be nearer the real one than the gap without."], "caution": "Some of these results are doubtful; see the notes after them.", "values": {"gap_slope_with_pressure_meV_per_GPa": -16.2, "gap_slope_with_log_volume_eV": 0.85, "least_direct_gap_slope_with_log_volume_eV": null, "hydrostatic_bulk_modulus_GPa": 52.3}, "structure": {"cell": {"a": 3.924, "c": 22.548}, "sites": [["Tl", "3a", 0, 0, 0], ["Lu", "3b", 0, 0, 0.5], ["S", "6c", 0, 0, 0.2314]], "relaxed_in": "r²SCAN", "starting_structure": "a calculated one from the Materials Project"}, "ground_state": {"method": "r²SCAN", "program": "dft", "energy_above_hull_meV_per_atom": 0, "band_gap_eV": 1.44, "band_gap_with_spin_orbit_eV": 1.28, "magnetic_order": "none"}, "notes_on_the_results": {"notes": ["With 2% less and more volume (steps of 0.02 in ln V), and the shape and atoms relaxed, the pressure changes by +1.09 and −1.00 GPa, which is a bulk modulus of 52.3 GPa. Each 1% of volume changes a by 0.34% and c by 0.32%.", "The r²SCAN gap changes by −19 meV when squeezed and by +15 meV when stretched, so dE/d ln V is 0.85 eV and dE/dP is −16.2 meV per GPa.", "The least direct gap changes by −2 meV when squeezed and by −10 meV when stretched. Those make no single slope. The squeezed side alone gives a dE/d ln V of 0.12 eV and the stretched side −0.48, and neither counts as a result.", "A slope of under 1 eV in the volume is within the method's error, so even its sign is unsure."]}, "run_times": {"this_property": ["r²SCAN relaxation in a fixed cell, 5 runs (4 atoms, 400 k-points): from 8 s (1 step) to 17 s (3 steps) on 4 vCPUs (AMD EPYC), summing to 58 s.", "r²SCAN single point with band energies, 3 runs (4 atoms, 100 k-points, bands at 46 k-points): 7 s each on 4 vCPUs (AMD EPYC), summing to 21 s.", "Together these used 5.3 vCPU-minutes."]}}